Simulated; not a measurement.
{"formula": "CsAgCoCl4", "space_group": "P2_1/m", "property": "refractive index and optical absorption", "method": {"name": "r²SCAN+U+rVV10 by independent particles, moved to HSE06's gap, without excitons, local fields, phonons or spin–orbit coupling", "program": "dft", "known_error": "We have no test on magnets, and in our tests on 54 other crystals with direct gaps over 1.2 eV, it missed the refractive index measured below the gap by 3% on average."}, "notes": ["In a magnet one shift for all transitions is crude, and those within an ion's own shell, which colour many such crystals, are missing.", "The onsets share the error of HSE06's gap. In our tests on 44 magnetic insulators of 3d metals, HSE06 missed the measured gap, mostly an edge of absorption, by 0.7 eV on average, and was usually too wide.", "The remaining notes are on the crystal's structure and ground state.", "In our tests on five chlorides and bromides, the gap in r²SCAN with a U was up to 1.5 eV too narrow.", "r²SCAN+U+rVV10 can choose the wrong magnetic order, or give one to a crystal that really has none."], "structure": {"cell": {"a": 5.992, "b": 7.109, "c": 9.255, "beta": 106.09}, "sites": [["Cs", "2e", 0.2335, 0.25, 0.4076], ["Ag", "2e", 0.6325, 0.25, 0.9831], ["Co", "2e", 0.1389, 0.25, 0.8069], ["Cl", "2e", 0.0727, 0.25, 0.0345], ["Cl", "2e", 0.8139, 0.25, 0.6121], ["Cl", "4f", 0.3665, -0.0012, 0.784]], "relaxed_in": "r²SCAN+U+rVV10 (U = 2.3 eV on Co)", "starting_structure": "a calculated one from the Alexandria database"}, "values": {"refractive_index_at_long_wavelengths": 1.77, "electronic_permittivity": 3.13, "refractive_index_at_589_nm": 1.8, "refractive_index_at_589_nm_by_polarisation": {"along b": 1.78, "at 22° from c": 1.79, "at 38° from a": 1.83}, "birefringence_at_long_wavelengths": 0.044, "birefringence_at_589_nm": 0.048, "abbe_number": 34, "onset_of_direct_absorption_at_1_per_μm_eV": 4.13, "onset_above_band_gap_eV": 0.07, "onset_of_direct_absorption_at_10_per_μm_eV": 4.43, "direct_absorption_at_589_nm_per_μm": 0, "efficiency_of_an_ideal_solar_cell_0.5_μm_thick_by_direct_absorption_percent": 0.0}, "ground_state": {"method": "r²SCAN+U+rVV10", "program": "dft", "energy_above_hull_meV_per_atom": 42, "magnetic_order": "antiferromagnetic"}, "notes_on_the_results": {"notes": ["Every transition is moved up by 1.15 eV, which makes the least direct gap 4.09 eV, as in HSE06. The band gap in HSE06 is 4.06 eV, and without phonons nothing is absorbed between the two.", "The transition across r²SCAN+U+rVV10's least direct gap is weak: its Kane energy 2|p|²/m is 0.02 eV, as a mean over polarisations. No transition at that point up to 3.0 eV higher has a mean Kane energy of 1 eV.", "Some polarisation reaches 1 per μm at 4.10 eV, and at 4.36 eV all of them do, a spread of 0.26 eV. The first polarisation lies at 36° from a and the last nearly perpendicular to the ab plane, 85° apart.", "Up to 11 eV, the mean ε₂, smoothed by 0.1 eV, has peaks of 0.77 at 4.5 eV, 1.8 at 7.4 eV and 3.9 at 10.5 eV."]}, "run_times": {"this_property": ["HSE06 single point with band energies (28 atoms, 12 k-points, bands at 7 k-points, spin-polarised): 2.2 min on 32 vCPUs (AMD EPYC).", "r²SCAN+U+rVV10 single point with independent-particle optics (28 atoms, 60 k-points, 301 bands, k·p interpolation between the k-points, spin-polarised): 12 min on 16 vCPUs (Intel Xeon).", "r²SCAN+U+rVV10 single point with independent-particle optics (28 atoms, 60 k-points, 1 k-point for the optics, 78 empty bands, spin-polarised): 7.4 min on 16 vCPUs (Intel Xeon).", "Together these used 6.3 vCPU-hours."]}}